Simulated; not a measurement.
{"formula": "GaS", "space_group": "P6_3/mmc", "property": "Seebeck coefficient against doping and temperature", "of": {"carriers": "holes"}, "method": {"name": "Boltzmann equation at a constant relaxation time, on r²SCAN's bands with spin–orbit coupling and without rVV10", "program": "The DFT code and BoltzTraP2 26.3.1", "known_error": "In our only tests with gaps over 1 eV in r²SCAN, on three oxides and TiCoSb, whose gaps reach 2.2 eV, it fell short of all 14 measured coefficients, typically by a third. Our checks add no k-points between the lines that a note describes, so a value can occasionally be off by several times what they show, above all where many bands cross near an edge, as in a supercell."}, "notes": ["Each mass is that of one parabolic band with as many holes and the same conductivity or Seebeck coefficient.", "The values without an axis are for grains of all orientations side by side.", "While one sign of carrier conducts, the coefficient depends on how the relaxation time changes with energy, and not on its length. The second set of values has scattering in proportion to the density of states, which in doped crystals missed measurements by more, nearly always falling short, and sometimes had the wrong sign.", "The highest power factor is sought among the dopings of 10¹⁷ to 10²¹ per cm³ that give the coefficient the carriers' own sign, and leave the Fermi level within 0.5 eV of the gap.", "Doping only moves the Fermi level in the static crystal's bands, which is crude at 10²¹ per cm³. Phonon drag and polarons are left out, and whether the crystal can be so doped or so heated isn't calculated.", "The remaining notes are on the crystal's structure and ground state.", "The gap in r²SCAN+rVV10 is typically 20 to 30% too narrow, by our tests."], "structure": {"cell": {"a": 3.581, "c": 15.507}, "sites": [["Ga", "4e", 0, 0, 0.1714], ["S", "4f", "1/3", "2/3", 0.1024]], "relaxed_in": "r²SCAN+rVV10", "starting_structure": "a calculated one from the Materials Project"}, "values": {"net_doping_per_cm3": [1e+18, 1e+19, 1e+20, 1e+21], "seebeck_coefficient_microvolt_per_K": {"300 K": [498, 301, 123, 29], "600 K": [583, 385, 195, 59], "900 K": [633, 435, 242, 84]}, "seebeck_coefficient_with_scattering_by_density_of_states_microvolt_per_K": {"300 K": [459, 263, 91, null], "600 K": [542, 344, 157, 34], "900 K": [590, 392, 200, 50]}, "seebeck_coefficient_by_axis_microvolt_per_K": {"a": {"300 K": [517, 321, 141, 37], "600 K": [608, 410, 218, 71], "900 K": [661, 462, 268, 102]}, "c": {"300 K": [494, 298, 119, 26], "600 K": [578, 380, 190, 55], "900 K": [626, 428, 235, 77]}}, "conductivity_over_relaxation_time_1e18_per_ohm_m_s": {"300 K": [0.052, 0.52, 4.9, 36], "600 K": [0.048, 0.48, 4.6, 37], "900 K": [0.045, 0.44, 4.3, 37]}, "conductivity_over_relaxation_time_by_axis_1e18_per_ohm_m_s": {"a": {"300 K": [0.011, 0.11, 1.2, 14], "600 K": [0.012, 0.12, 1.3, 14], "900 K": [0.013, 0.13, 1.3, 14]}, "c": {"300 K": [0.13, 1.3, 12, 81], "600 K": [0.12, 1.2, 11, 83], "900 K": [0.11, 1.1, 10, 81]}}, "undoped_seebeck_coefficient_microvolt_per_K": {"900 K": null}, "undoped_seebeck_coefficient_with_scattering_by_density_of_states_microvolt_per_K": {"900 K": 586}, "undoped_seebeck_coefficient_by_axis_microvolt_per_K": {"a": {"900 K": -833}, "c": {"900 K": 804}}, "undoped_conductivity_over_relaxation_time_1e18_per_ohm_m_s": {"900 K": 8.9e-05}, "undoped_conductivity_over_relaxation_time_by_axis_1e18_per_ohm_m_s": {"a": {"900 K": 6.9e-05}, "c": {"900 K": 0.00013}}, "undoped_carriers_of_each_sign_per_cm3": {"900 K": 1000000000000000.0}, "fermi_level_below_the_valence_band_top_eV": {"300 K": [-0.09, -0.03, 0.06, 0.32], "600 K": [-0.23, -0.11, 0.03, 0.32], "900 K": [-0.39, -0.21, -0.02, 0.31]}, "conductivity_mass_in_electron_masses": {"300 K": [0.54, 0.54, 0.58, 0.77], "600 K": [0.59, 0.59, 0.61, 0.76], "900 K": [0.63, 0.63, 0.65, 0.77]}, "seebeck_mass_in_electron_masses": {"300 K": [1.0, 1.0, 1.0, 0.97], "600 K": [1.0, 1.0, 0.99, 1.0], "900 K": [0.98, 0.98, 0.98, 0.97]}, "highest_power_factor_over_relaxation_time_1e10_W_per_m_K2_s": {"300 K": 7.5, "600 K": 19, "900 K": 31}, "doping_at_that_power_factor_per_cm3": {"300 K": 7e+19, "600 K": 2e+20, "900 K": 3e+20}, "seebeck_coefficient_at_that_power_factor_microvolt_per_K": {"300 K": 146, "600 K": 150, "900 K": 153}, "gap_of_these_bands_eV": 1.94}, "ground_state": {"method": "r²SCAN+rVV10", "program": "dft", "energy_above_hull_meV_per_atom": 0, "magnetic_order": "none"}, "notes_on_the_results": {"notes": ["The bands have a gap of 1.94 eV, against a gap of 1.94 eV without spin–orbit coupling.", "The sums count the calculated bands' states within 1.2 eV of the band edges, with BoltzTraP2's limit on the Fermi function's argument (fd._FD_XMAX) set to 60. For the second set, our script finds the mean squared velocity at each energy in bins of 0.005 meV, on up to eight randomly shifted k-meshes.", "BoltzTraP2 interpolated the bands from 319 k-points that symmetry leaves distinct, and misses further points near the edges by about 1 meV. The crystal's lattice planes lie up to 15.5 Å apart, so each k-point near a band edge was put on a line of 12 across the zone, at right angles to those planes. As a check, the sums were repeated with lines of half as many, and with a Fourier series that is smoother from one line to the next, each time with other random shifts. That changes the given tables of Seebeck coefficients and conductivities by 5% or less, with a coefficient's size taken as at least 86 μV/K and at most 500. Any that it changes by over 5%, or doesn't give, is null, as is an axis's coefficient wherever its conductivity is. So is any mass or power factor that rests on one, or itself changes by over 10%, or whose best doping isn't settled.", "The undoped values hang on the gap, and the coefficient above all on the assumption that electrons and holes have the same relaxation time. At 900 K they hold only for a perfect crystal, since a real one's defects can outnumber so few carriers. At 300 and 600 K so few carriers cross the gap that they aren't given."]}, "run_times": {"this_property": ["r²SCAN single point, 2 runs (8 atoms): 2 s (98 k-points) and 3 s (363 k-points) on 4 vCPUs (AMD EPYC).", "r²SCAN single point with band energies, 4 runs (8 atoms, 98 k-points): from 2 s (bands at 17 k-points) to 4 s (bands at 53 k-points) on 4 vCPUs (AMD EPYC), summing to 10 s.", "r²SCAN+SOC single point with band energies, 3 runs (8 atoms, 98 k-points): from 10 s (bands at 32 k-points) to 26 s (bands at 88 k-points) on 16 vCPUs (AMD EPYC), summing to 56 s.", "r²SCAN+SOC single point with band energies (8 atoms, 98 k-points, bands at 194 k-points): 11 min on 4 vCPUs (Intel Xeon).", "BoltzTraP2, band interpolation and Boltzmann transport, 3 runs (8 atoms, 6 bands): from 12 s (319 irreducible k-points) to 14 s (253 irreducible k-points) on 4 vCPUs (AMD EPYC), summing to 39 s.", "Together these used 62 vCPU-minutes."]}}